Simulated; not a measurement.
{"formula": "KH3P2O6", "space_group": "P2_1/c", "property": "electric field gradients and quadrupole couplings", "method": {"name": "r²SCAN", "program": "dft", "known_error": "In our tests on 74 crystals, 83 quadrupole couplings of various elements lay typically 10% from the measured ones, and within 25% four times in five, though small ones can be far off."}, "notes": ["The gradients are for atoms at rest. Vzz is the tensor's principal value of largest size. A coupling is the size of eQVzz/h, for the isotope's tabulated quadrupole moment Q (Stone, IAEA, INDC(NDS)-0833, 2021). A site's number counts its element's sites in the structure's order.", "Our tests had no ²H. Where water or a CH₃, NH₃ or NH₄ group turns, a measured coupling is an average, and can be far smaller.", "The remaining notes are on the crystal's structure and ground state.", "The gap in r²SCAN is typically 20 to 30% too narrow, by our tests."], "caution": "Some of these results are doubtful; see the notes after them.", "structure": {"cell": {"a": 7.022, "b": 11.076, "c": 10.256, "beta": 130.17}, "sites": [["K", "4e", 0.0786, 0.2449, 0.0048], ["H", "4e", 0.0682, 0.5763, 0.3439], ["H", "4e", 0.3361, 0.5106, 0.1673], ["H", "4e", 0.3634, 0.7166, 0.8876], ["P", "4e", 0.31, 0.5284, 0.9416], ["P", "4e", 0.4765, 0.585, 0.5422], ["O", "4e", 0.138, 0.0767, 0.3473], ["O", "4e", 0.2, 0.5811, 0.4736], ["O", "4e", 0.2447, 0.6376, 0.8251], ["O", "4e", 0.3203, 0.5773, 0.0889], ["O", "4e", 0.3489, 0.0892, 0.7656], ["O", "4e", 0.4917, 0.3155, 0.544]], "relaxed_in": "r²SCAN", "starting_structure": "a measured one from the Crystallography Open Database"}, "values": {"sites": {"K": {"Vzz_1e21_V_per_m2": 1.6, "asymmetry": 0.88, "Vzz_axis": "at 64° to its shortest bond (to O)", "isotope": "39K", "quadrupole_coupling_size_MHz": 2.33, "highest_NQR_line_MHz": 1.31}, "H1": {"Vzz_1e21_V_per_m2": 2.18, "asymmetry": 0.11, "isotope": "2H", "quadrupole_coupling_size_MHz": 0.151, "highest_NQR_line_MHz": 0.117}, "H2": {"Vzz_1e21_V_per_m2": 1.67, "asymmetry": 0.16, "isotope": "2H", "quadrupole_coupling_size_MHz": 0.116, "highest_NQR_line_MHz": 0.091}, "H3": {"Vzz_1e21_V_per_m2": 1.06, "asymmetry": 0.14, "isotope": "2H", "quadrupole_coupling_size_MHz": 0.073, "highest_NQR_line_MHz": 0.058}, "P1": {"Vzz_1e21_V_per_m2": -2.65, "asymmetry": 0.91}, "P2": {"Vzz_1e21_V_per_m2": 3.79, "asymmetry": 0.31}, "O1": {"Vzz_1e21_V_per_m2": 7.61, "asymmetry": 0.31, "isotope": "17O", "quadrupole_coupling_size_MHz": 4.71, "highest_NQR_line_MHz": 1.39}, "O2": {"Vzz_1e21_V_per_m2": 10.3, "asymmetry": 0.75, "isotope": "17O", "quadrupole_coupling_size_MHz": 6.38, "highest_NQR_line_MHz": 1.76}, "O3": {"Vzz_1e21_V_per_m2": 9.74, "asymmetry": 0.71, "isotope": "17O", "quadrupole_coupling_size_MHz": 6.03, "highest_NQR_line_MHz": 1.67}, "O4": {"Vzz_1e21_V_per_m2": 9.95, "asymmetry": 0.74, "isotope": "17O", "quadrupole_coupling_size_MHz": 6.16, "highest_NQR_line_MHz": 1.7}, "O5": {"Vzz_1e21_V_per_m2": 7.77, "asymmetry": 0.34, "isotope": "17O", "quadrupole_coupling_size_MHz": 4.81, "highest_NQR_line_MHz": 1.41}, "O6": {"Vzz_1e21_V_per_m2": 8.16, "asymmetry": 0.39, "isotope": "17O", "quadrupole_coupling_size_MHz": 5.05, "highest_NQR_line_MHz": 1.47}}}, "ground_state": {"method": "r²SCAN", "program": "dft", "energy_above_hull_meV_per_atom": 50, "magnetic_order": "none"}, "notes_on_the_results": {"notes": ["Where the asymmetry is near 1, Vzz's sign and axis say little."]}, "run_times": {"this_property": ["r²SCAN single point with electric field gradients (48 atoms, 72 k-points): 15 s on 16 vCPUs (AMD EPYC)."]}}